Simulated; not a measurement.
{"formula": "AgMg2PuO6", "space_group": "R3", "property": "relaxed structure and formation energy", "method": {"name": "r²SCAN", "program": "dft", "known_error": "On compounds of Pa to Cm in our tests, with or without rVV10, it missed over 50 measured formation enthalpies by 0.07 to 0.08 eV per atom and 147 volumes by 2.2% on average."}, "notes": ["A learned potential took the relaxation's first steps, and DFT finished it. No distortion of lower symmetry was looked for, except any that an order of spins or orbitals brings, so the crystal may be unstable against one.", "The values with spin–orbit coupling rest on a further run, with no atom moved and the spins started along c. All the others leave it out. With Pa to Cm we haven't tested the coupling's effect on the formation energy against measurement, and it can differ much between functionals and between programs.", "The hull is built from a list of measured and predicted phases of these elements, in the same method. Most of those were relaxed by a learned potential and then loosely by DFT, which in a few left the potential's cell as it was.", "In our tests the cohesive energies of 22 transition metals missed by 0.4 eV per atom on average, and a compound carries its elements' errors in proportion.", "In our tests the cohesive energies of Th to Cm missed by up to 1 eV per atom.", "The density takes Pu's mass number as 244.", "A label such as Mg1 counts that element's sites, in the structure's order.", "Our list of phases has no other structure of this formula, so none was compared.", "A partly filled 5f shell has several states in r²SCAN, and a calculation can end in one that is up to 0.1 eV per atom above the lowest, with another gap and another ranking of the magnetic orders.", "The moments on plutonium are the spins alone, without the orbital moment, which opposes the spin and is usually as large or larger. The real moments on plutonium, and their order, may be quite different, or they may vanish.", "Plutonium has no stable isotope, so this crystal is radioactive.", "Its gap is called direct or indirect in the zone of the magnetic cell, which is twice as large as the crystal's primitive cell and folds its bands. r²SCAN puts the filled 5f levels of plutonium too high and the empty ones too low, so the real gap may be much wider than r²SCAN's, as it was by 1.5 to 2 eV in our tests of three dioxides.", "With spin–orbit coupling a gap in r²SCAN is usually too narrow, so it needn't be nearer the real one than the gap without.", "r²SCAN can choose the wrong magnetic order, or give one to a crystal that really has none."], "caution": "Some of these results are doubtful; see the notes after them.", "values": {"formation_energy_eV_per_atom": -2.224, "energy_above_hull_meV_per_atom": 73, "cohesive_energy_eV_per_atom": 4.88, "band_gap_eV": 0.97, "gap_is_direct": false, "least_direct_gap_eV": 1.12, "density_g_per_cm3": 6.73, "volume_Å3_per_atom": 12.25, "magnetic_order": "antiferromagnetic", "kind_of_order_is_decided_in_this_method": false, "net_moment_μB_per_formula_unit": 0.0, "formation_energy_with_spin_orbit_eV_per_atom": -2.286, "band_gap_with_spin_orbit_eV": 0.82, "dimensions_of_bonding": 3, "is_polar": true, "nearest_neighbours_Å": {"Pu–O": 2.0, "Mg–O": 2.04, "Ag–O": 2.27}, "neighbours": {"Ag": "6 O (3 at 2.27 and 3 at 2.50 Å) [AgO₆ octahedron, angles 76 to 107°]", "Mg1": "6 O (3 at 2.06 and 3 at 2.17 Å) [MgO₆ octahedron, angles 79 to 98°]", "Mg2": "6 O (3 at 2.04 and 3 at 2.29 Å) [MgO₆ octahedron, uneven bonds, angles 71 to 102°]", "Pu": "6 O (3 at 2.00 and 3 at 2.04 Å) [PuO₆ octahedron, angles 83 to 98°]", "O1": "1 Pu at 2.04 Å, 2 Mg at 2.04 and 2.17 Å and 1 Ag at 2.50 Å", "O2": "1 Pu at 2.00 Å, 2 Mg at 2.06 and 2.29 Å and 1 Ag at 2.27 Å"}, "shortest_distances_of_other_pairs_Å": {"Mg–Pu": 2.98, "Ag–Mg": 3.01, "Ag–Pu": 3.77, "Mg–Mg": 3.79}, "lowest_mixture_of_other_formulas": [{"formula": "MgO", "space_group": "Fm-3m", "share_of_atoms": 0.4, "formation_energy_eV_per_atom": -2.973, "structure_is_from": "the Materials Project"}, {"formula": "PuO2", "space_group": "Fm-3m", "share_of_atoms": 0.3, "formation_energy_eV_per_atom": -3.581, "structure_is_from": "the Materials Project"}, {"formula": "AgO", "space_group": "P2_1/c", "share_of_atoms": 0.2, "formation_energy_eV_per_atom": -0.156, "structure_is_from": "the Materials Project"}, {"formula": "O2", "space_group": "C2/m", "share_of_atoms": 0.1, "formation_energy_eV_per_atom": -0.028, "structure_is_from": "the Materials Project"}], "energy_above_that_mixture_meV_per_atom": 73}, "structure": {"cell": {"a": 5.382, "c": 14.642}, "sites": [["Ag", "3a", 0, 0, 0], ["Mg", "3a", 0, 0, 0.2056], ["Mg", "3a", 0, 0, 0.7244], ["Pu", "3a", 0, 0, 0.521], ["O", "9b", 0.0056, 0.3325, 0.1199], ["O", "9b", 0.0713, 0.7094, 0.2751]], "relaxed_in": "r²SCAN", "before_relaxation": {"source": "a calculated one from the Alexandria database", "space_group": "R3", "cell": {"a": 5.438, "c": 14.839}, "sites": [["Ag", "3a", 0, 0, 0], ["Mg", "3a", 0, 0, 0.2046], ["Mg", "3a", 0, 0, 0.7232], ["Pu", "3a", 0, 0, 0.5197], ["O", "9b", 0.0062, 0.3336, 0.1188], ["O", "9b", 0.0699, 0.7073, 0.2735]]}}, "notes_on_the_results": {"notes": ["The lowest orders that were compared lie within 1 meV per magnetic atom of each other, so in this method the crystal would order only below about 10 K, if at all, unless other pairs of spins couple more strongly.", "Through its 6 O, Ag shares a face with 1 Mg, edges with 3 Mg, and corners with 3 Mg and 6 Pu. Through its 6 O, Mg1 shares a face with 1 Ag, edges with 3 Pu, and corners with 3 Ag and 6 Mg (Mg–O–Mg 128 to 143°). Through its 6 O, Mg2 shares a face with 1 Pu, edges with 3 Ag, and corners with 6 Mg (Mg–O–Mg 128 to 143°) and 3 Pu. Through its 6 O, Pu shares a face with 1 Mg, edges with 3 Mg, and corners with 6 Ag and 3 Mg.", "The formation energy is relative to fcc Ag, hcp Mg, distorted δ-Pu (not its usual form, antiferromagnetic in r²SCAN, unlike the real metal) and O₂ molecules.", "The magnetic order is undecided, since the lowest states are too close to rank with confidence.", "The gap depends on the order: in r²SCAN and on the same k-points, another state, with a net moment of 1.0 μB per formula unit, has a gap that is 0.13 eV narrower."]}, "run_times": {"relaxation_and_ground_state": ["The learned potential PET-OMat, first guess at the structure, which DFT may not use (10 atoms): 13 s on 4 vCPUs (AMD EPYC).", "r²SCAN single point, 6 runs: from 17 s (10 atoms, 100 k-points, light settings) to 1.7 min (10 atoms, 7×7×7 k-mesh, spin-polarised) on 4 vCPUs (Intel Xeon), summing to 4.4 min.", "r²SCAN single point, 9 runs (spin-polarised): from 12 s (10 atoms, 98 k-points) to 62 s (20 atoms, 64 k-points, light settings) on 16 vCPUs, summing to 5.0 min.", "r²SCAN relaxation (10 atoms, 196 k-points, spin-polarised, 6 steps): 41 s on 16 vCPUs (Intel Xeon).", "r²SCAN single point with band energies, 3 runs (20 atoms, spin-polarised): from 42 s (50 k-points, bands at 11 k-points) to 2.0 min (196 k-points, bands at 99 k-points) on 16 vCPUs (Intel Xeon), summing to 4.0 min.", "r²SCAN+SOC single point with band energies, 2 runs (20 atoms, 50 k-points): 95 s (bands at 11 k-points) and 16 min (with a search for the band edges over many further k-points) on 16 vCPUs (Intel Xeon).", "Together these used 7.7 vCPU-hours."]}}